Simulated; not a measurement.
{"formula": "Cu2MgSiSe2S2", "space_group": "Fmm2", "property": "point defect", "of": {"defect": "S on Se's site"}, "method": {"name": "r²SCAN supercell at one k-point, searched from several starting structures in PBEsol, corrected for its size, and set against HSE06's band edges", "program": "VASP 6.6.1, with our DFT code for the band edges and the permittivity, and pydefect 0.10.1 for the correction"}, "notes": ["Charges from +2 to −2 were calculated, in a supercell of 48 atoms whose images lie 10.2 Å apart. There, at one mean-value k-point, away from Γ, VASP relaxed 16 defect structures with PBEsol, and then, with r²SCAN, the best at each charge that the defect held. A relaxation stops, often at its first step in the second functional, once it is predicted to gain under 4 meV more in the first or 8 meV in the second, and that gain is counted. One that runs out of steps may have up to 50 meV left. The size correction (after Kumagai and Oba) uses a static permittivity of 8.5 to 8.9 by axis.", "An electron that might trap itself beside it wasn't sought. Only the nearest neighbours are listed, so longer bonds may be left out. HSE06 often makes so wide a gap too narrow, by a few tenths of an eV or, in the widest, by over 2 eV, so levels may lie further from one edge or both than is given, and one just inside the true gap may be missed. The edges' error also passes into the formation energies of charged states, and of those with a shallow or localised carrier.", "The remaining notes are on the crystal's structure and ground state.", "r²SCAN puts Cu's and Ag's filled d levels too high, so such a compound's gap is typically 0.6 to 1.1 eV too narrow, and can close."], "structure": {"cell": {"a": 7.811, "b": 7.832, "c": 10.548}, "sites": [["Cu", "8b", 0.25, 0.25, 0], ["Mg", "4a", 0, 0, 0.2234], ["Si", "4a", 0, 0, 0.7328], ["Se", "8c", 0, 0.2318, 0.864], ["S", "8d", 0.2214, 0, 0.6101]], "relaxed_in": "r²SCAN", "starting_structure": "a calculated one from the Open Quantum Materials Database"}, "values": {"host_band_gap_eV": 2.41, "stable_charges": [0], "transition_levels": [], "formation_energy_with_fermi_level_at_valence_band_top_eV": {"0": -0.03, "-1": 2.89, "-2": 5.02}, "formation_energy_with_fermi_level_in_mid_gap_eV": -0.03, "growth_for_these_energies": {"favours_the_defect": "most", "chemical_potentials_from_elements_at_0_K_eV": {"S": -0.85, "Se": -0.5}, "in_equilibrium_with": ["the phases into which the crystal would decompose, in its place", "solid Cu₃SiSe₄ from OQMD", "solid Cu₃SiS₄ from Alexandria"]}, "opposite_growth": {"chemical_potentials_from_elements_at_0_K_eV": {"S": -1.01, "Se": -0.59}, "in_equilibrium_with": ["the phases into which the crystal would decompose, in its place", "solid Mg₂SiS₄ from the Materials Project", "solid Mg₂SiSe₄ from the Materials Project"], "adds_to_formation_energy_eV": 0.07}}, "ground_state": {"method": "r²SCAN", "program": "our DFT code", "energy_above_hull_meV_per_atom": 25, "magnetic_order": "none"}, "notes_on_the_results": {"notes": ["Aligned by the mean electrostatic potential, HSE06's valence-band top lies 0.67 eV below r²SCAN's, and its conduction-band bottom 0.07 eV above r²SCAN's, whose gap is 1.67 eV with the supercell's settings. Unless it is said below, a deep level stays put while those edges move, so its depth changes by that edge's shift.", "The defect is neutral at every Fermi level, with no level in the gap. No negative state was found to be stable in the gap (though the crossing (0/−2) lies only 0.12 eV inside the conduction band).", "At a charge of 0, it has 1 Si at 2.14 Å, 2 Cu at 2.31 Å and 1 Mg at 2.48 Å, where Se had 1 Si at 2.28 Å, 2 Cu at 2.43 Å and 1 Mg at 2.57 Å.", "At a charge of −2 it or the atoms near it can rearrange, but the best such structure that was found misses being stable by 0.23 eV where it comes nearest: it has 1 Si at 2.12 Å, 2 Cu at 2.41 Å and 1 Mg at 2.47 Å, where Se had 1 Si at 2.28 Å, 2 Cu at 2.43 Å and 1 Mg at 2.57 Å, and 2 Cu atoms have moved 0.8 to 0.9 Å off their sites.", "These energies put the crystal 25 meV per atom above its competing phases of other formulas, which is within the functional's error, so it is taken as level with them, which narrows the chemical potentials' range or fixes them.", "When neutral it costs about nothing, so it mixes freely with the host."], "on_the_method": {"known_error": "This sort of defect wasn't checked systematically, but donors' levels deeper than 0.1 eV were 0.4 eV from measured ones on average, and anion vacancies' 0.6 eV; formation energies were 0.5 eV off for Schottky and Frenkel pairs, nearly all in halides, and a like calculation of neutral oxygen vacancies was 0.8 eV off."}}, "run_times": {"this_property": ["Our DFT code, r²SCAN single point (8 atoms, 4×4×4 k-mesh): 8 s on 4 vCPUs (AMD EPYC).", "Our DFT code, HSE06 single point with band energies (8 atoms, 4×4×4 k-mesh, bands at 3 k-points): 46 s on 16 vCPUs (AMD EPYC).", "Our DFT code, r²SCAN single point with band energies (8 atoms, 128 k-points, bands at 4 k-points): 9 s on 4 vCPUs (AMD EPYC).", "Our DFT code, r²SCAN DFPT Γ-point phonons, permittivity and Born charges with their ground state (8 atoms, 96 k-points, further k-points of its own for the field's response): 42 s on 16 vCPUs (AMD EPYC).", "pydefect, finite-size charge corrections, 15 runs: 2 to 3 s each on 4 vCPUs (AMD EPYC), summing to 41 s.", "Its runs, timed or not, include those on the perfect crystal, and any on an element, but not those behind its hull of competing phases."]}}